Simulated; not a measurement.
{"formula": "La2Ni3Si2", "space_group": "P2_1/c", "property": "core-level shift in X-ray photoemission", "of": {"line": "Si 2p", "reference": "silicon, in space group 227"}, "method": {"name": "r²SCAN without spin–orbit coupling, with a core electron lifted to the Fermi level on one atom in a supercell of 56 atoms, and the valence electrons relaxed (ΔSCF). Our own script subtracts the reference crystal's result", "program": "VASP 6.6.1, with our DFT code and pydefect 0.10.1 for a charged supercell's images", "known_error": "In our tests on 43 lines of metals it missed the measured shifts by 0.3 eV on average, and Pd's and Pt's in intermetallics were about 0.6 too high."}, "notes": ["The reference is counted from its valence band's top, so the shift is higher than it would be from its Fermi level, by up to its gap. The reference's hole is corrected for its periodic images, and that is subtracted with it.", "The sites of Si are numbered as the structure lists them, and a value without a site is the mean over its atoms.", "A positive shift is a higher binding energy than the reference's. The initial-state part is from the level's depth in the ground state, and the screening part is positive where the hole is screened less well than in the reference. Satellites, vibrations and surfaces are left out.", "The level's depth is from the crystal's own cell, and the screening part from two runs of the supercell with the same settings, with the hole and without. There the hole's atom is a species of its own, and the others may have softer PAW files.", "The reference was calculated at its measured structure."], "values": {"binding_energy_from_the_fermi_level_eV": 98.23, "binding_energy_shift_eV": -0.56, "initial_state_part_eV": -0.22, "screening_part_eV": -0.34, "binding_energy_from_the_fermi_level_by_site_eV": {"Si1": 97.98, "Si2": 98.48}, "binding_energy_shift_by_site_eV": {"Si1": -0.81, "Si2": -0.31}, "initial_state_part_by_site_eV": {"Si1": -0.41, "Si2": -0.03}, "screening_part_by_site_eV": {"Si1": -0.4, "Si2": -0.28}, "counted_from": "the Fermi level", "reference_counted_from": "the valence band's top"}, "structure": {"cell": {"a": 6.828, "b": 6.246, "c": 12.18, "beta": 91.49}, "sites": [["La", "4e", 0.0026, 0.1636, 0.3596], ["La", "4e", 0.331, 0.1371, 0.0875], ["Ni", "4e", 0.342, 0.0489, 0.8008], ["Ni", "4e", 0.3424, 0.6562, 0.7782], ["Ni", "4e", 0.3461, 0.5967, 0.98], ["Si", "4e", 0.1319, 0.6705, 0.3941], ["Si", "4e", 0.4974, 0.6366, 0.1491]], "relaxed_in": "r²SCAN", "starting_structure": "a measured one from the Crystallography Open Database"}, "ground_state": {"method": "r²SCAN", "program": "our DFT code", "energy_above_hull_meV_per_atom": 0, "magnetic_order": "none"}, "run_times": {"this_property": ["Our DFT code, r²SCAN DFPT permittivity and Born charges with their ground state (2 atoms, 9×9×9 k-mesh, further k-points of its own for the field's response): 3 s on 4 vCPUs (AMD EPYC).", "pydefect, image-charge correction: 2 s on 4 vCPUs (AMD EPYC).", "Its runs, timed or not, include those on its reference."]}}